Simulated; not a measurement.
{"title": "On ScF₃(100) at its fivefold site, one Sc atom takes 1 HCOO in exchange for the surface's halide", "sort": "ligand exchange", "process": "A model of a step in thermal atomic layer etching. Materials and reagents are varied systematically, so this pair needn't be a known or workable etch.", "surface": "ScF₃(100) at its fivefold site. The reacting atom is one of the top Sc atoms, chosen for its low coordination. It starts with 5 F as neighbours, of which no F is terminal.", "notation": "Each energy is that of its equation's right side less the left, so it's negative where energy is released. What isn't in square brackets is a gas.", "series": [{"series": "On fluorides and fluorinated surfaces, a metal atom takes 1 HCOO in exchange for the surface's halide", "what_changes": "the surface", "here": "ScF₃(100) at its fivefold site"}, {"series": "On ScF₃(100) at its fivefold site, one Sc atom takes 1 of an anionic ligand in exchange for the surface's halide", "what_changes": "the ligand", "here": "HCOO"}, {"series": "On ScF₃(100) at its fivefold site, one Sc atom takes one HCOO after another", "what_changes": "their number", "here": 1}], "method": {"slab": "The slab was cut from the crystal, at r²SCAN+rVV10's lattice, as a stoichiometric and nonpolar one whose ending the learned potential PET-MAD chose. Both its sides were relaxed in r²SCAN+rVV10 before its lowest atoms were held. For this record DFT relaxed all but the 35 held atoms of the slab's 120 (Sc₃₀F₉₀), in a periodic cell of 12.72 by 12.72 Å at 90° (1.62 nm²) that is 32.5 Å high.", "dft": "Plane-wave PAW DFT in our DFT code, with a cutoff of 570 eV (around which the plane waves fade out), the Γ point alone, Gaussian smearing of 0.02 eV and a dipole correction. Each gas is one molecule in a box, at the same cutoff. Structures were converged on r²SCAN+rVV10's own forces, to 0.03 eV/Å unless a doubt says otherwise, by our optimiser, in which a learned potential only chooses the next point. Each energy is then a single point with a search for lower electronic states, magnetic ones included. The values in HSE06-D3(BJ), rev-vdW-DF2, RPBE and ωB97M-V are such single points on r²SCAN+rVV10's structures, and not those methods' own minima or saddles. RPBE has no dispersion term, so can put a state that dispersion binds, as it does a large adsorbed molecule, far too high.", "search": "Each changed surface was searched with the potential PET-MAD-S 1.6, learned from r²SCAN without spin, with D3(BJ) added, in 144 to 528 relaxations from random starts, short hot dynamics, ligands placed anew and hops of anions. Only forms in which every ligand is whole and bonded to the reacting atom, and no other metal atom has moved by over 1.6 Å, were counted. Those counts include a deeper search, from new starts and with more moves of anions, for the surface without its Sc atom and 3 F. The vacancy was also searched without the limit on moves. More starts were then made from these states' forms and their relatives' (with other ligands, or more or fewer, on this slab or a like one), and most were first relaxed and ranked with a second learned potential. Such a start led DFT to the given form of [the surface without its Sc atom and 3 F] and [the surface without its Sc atom and 3 F, with its other metal atoms free to change sites]. This record's counts and times leave out that ranking, and the starts that weren't kept. Molecules' shapes and spins were searched with the learned potential OrbMol-v2. DFT relaxed the lowest one or few of each, and its own lowest is given. A lower form may exist.", "crystal": "The bulk crystal is ScF₃ in the space group Pm-3m, relaxed in r²SCAN+rVV10, with a 5×5×5 mesh of k-points."}, "known_errors": ["This sort missed our check against the temperatures at which chlorosilanes and TiCl₄ begin to etch fluoride powders, which tests only an order. Over 17 cases, the energy of an atom's whole removal from one flat face in r²SCAN+rVV10 put 28 of 38 like pairs (74%) in the measured order, where the mark was 75% and chance gives 50%. Those cases rest on seven slabs, and no other ligand or sort of surface was tested.", "A search with twice the effort and another seed led DFT to a form of one of the changed surfaces over 0.1 eV lower in 11 of 46 repeated cases (by up to 1.33 eV). Those repeats were made without any deeper search. On halides, slabs with 1.5 to 2.1 times the atoms changed 12 cases' energies by 0.076 eV on average (2.1% of their mean size), and by at most 0.22. VASP, on the same structures and where it found the same total moments, changed 26 cases' energies by 0.035 eV on average (1.3% of their mean size), and by at most 0.18. A finer k-mesh changed 24 cases' energies by 0.007 eV on average (0.2% of their mean size), and by at most 0.08.", "With two or more ligands on the atom, one search alone can miss a far lower form. ", "Molecules and crystals passed our check of the changes between like cases, against measured or tabulated enthalpies, which include the vibrations that these energies lack. r²SCAN+rVV10's mean errors, with their shares of the enthalpies' mean size, were 0.17 eV (5%) for 19 sublimations of halides, 0.10 eV (9%) for 13 gaseous dimers and adducts, 0.31 eV (33%) for 9 gas reactions that each exchange two to four F for Cl (half of it from InF₃ alone) and 0.33 eV (35%) for 4 reactions that form gaseous acetylacetonates. In the first two groups its values mostly lie above the enthalpies. On r²SCAN+rVV10's structures the four shares were 4, 8, 50 and 52% in HSE06-D3(BJ); 11, 10, 39 and 46% in rev-vdW-DF2; 43, 42, 41 and 53% in RPBE; 4, 5, 35 and 24% in ωB97M-V.", "Energies are electronic ones, extrapolated to no smearing, with no zero-point, thermal or entropy terms and no spin–orbit coupling. They hold for this slab and coverage, and the slab's size wasn't varied for this case.", "These are differences between minima. No barrier was calculated, nor any decomposition of the ligands, and each gas is the one written molecule, though some would condense or form larger ones."], "doubts": ["Some of these results are doubtful; see the notes after them."], "values": [{"quantity": "energy to take up the last ligand from its acid", "definition": "[the starting surface] + HCOOH → [the surface with 1 HCOO on its Sc atom and 1 F fewer] + HF", "eV": {"r²SCAN+rVV10": -0.75, "HSE06-D3(BJ)": -0.73, "rev-vdW-DF2": -0.62, "RPBE": -0.22, "ωB97M-V": -0.82}, "agreement": "The 4 methods with dispersion agree on the sign, and span 0.20 eV, or 27% of r²SCAN+rVV10's value. RPBE, without dispersion, has the same sign as r²SCAN+rVV10."}, {"quantity": "energy for the atom to leave with its ligands", "definition": "[the surface with 1 HCOO on its Sc atom and 1 F fewer] → [the surface without its Sc atom and 3 F] + ScF₂(HCOO)", "eV": {"r²SCAN+rVV10": 5.41, "HSE06-D3(BJ)": 5.89, "rev-vdW-DF2": 5.08, "RPBE": 4.59, "ωB97M-V": 5.54}, "agreement": "The 4 methods with dispersion agree on the sign, and span 0.81 eV, or 15% of r²SCAN+rVV10's value. RPBE, without dispersion, has the same sign as r²SCAN+rVV10."}, {"quantity": "energy for the atom to leave as its plain halide", "definition": "[the starting surface] → [the surface without its Sc atom and 3 F] + ScF₃", "eV": {"r²SCAN+rVV10": 5.04, "HSE06-D3(BJ)": 5.53, "rev-vdW-DF2": 4.78, "RPBE": 4.57, "ωB97M-V": 5.09}, "agreement": "The 4 methods with dispersion agree on the sign, and span 0.75 eV, or 15% of r²SCAN+rVV10's value. RPBE, without dispersion, has the same sign as r²SCAN+rVV10."}, {"quantity": "energy of the whole removal from this site", "definition": "[the starting surface] + HCOOH → [the surface without its Sc atom and 3 F] + ScF₂(HCOO) + HF", "eV": {"r²SCAN+rVV10": 4.66, "HSE06-D3(BJ)": 5.15, "rev-vdW-DF2": 4.47, "RPBE": 4.37, "ωB97M-V": 4.72}, "agreement": "The 4 methods with dispersion agree on the sign, and span 0.68 eV, or 15% of r²SCAN+rVV10's value. RPBE, without dispersion, has the same sign as r²SCAN+rVV10."}, {"quantity": "energy of the vacancy's healing", "definition": "[the surface without its Sc atom and 3 F] → [the surface without its Sc atom and 3 F, with its other metal atoms free to change sites]", "eV": {"r²SCAN+rVV10": -0.47, "HSE06-D3(BJ)": -0.46, "rev-vdW-DF2": -0.44, "ωB97M-V": -0.5}}, {"quantity": "energy of the whole removal from the bulk crystal", "definition": "[one Sc atom's share of the bulk crystal] + HCOOH → ScF₂(HCOO) + HF", "eV": {"r²SCAN+rVV10": 3.38, "HSE06-D3(BJ)": 3.32, "rev-vdW-DF2": 2.95, "RPBE": 2.28, "ωB97M-V": 3.41}, "agreement": "The 4 methods with dispersion agree on the sign, and span 0.46 eV, or 14% of r²SCAN+rVV10's value. RPBE, without dispersion, has the same sign as r²SCAN+rVV10."}], "notes": ["The energies of leaving and removal are to the vacancy at the atom's own site. Adding the energy of healing gives them once its neighbours have moved. The healed form includes a wider rearrangement of the slab."], "states": {"about": "All of these are r²SCAN+rVV10's, unless a key names another method. An atom's number is its place in the cell, and a bonded neighbour is any atom within about 1.3 times the sum of the covalent radii. A slab's gap and edges are those of the whole thin slab at its k-points, surface states and underside included, so they aren't the material's own. Where a molecule has no bound empty level, its LUMO is a state of its box. The dipole is the whole cell's, and is positive where its positive end is on top. Numbers differ from state to state. Positions are those of the reacting atom, its ligands and their bonded neighbours, or of the atoms around a vacancy, with the vacuum along +z.", "each": [{"state": "the starting surface", "formula": "Sc₃₀F₉₀", "bonded_neighbours_Å": {"Sc23": "F70 1.92, F97 1.98, F98 1.99, F99 1.99, F92 1.99"}, "bonds_that_tie_it_to_the_surface_Å": {"Sc23": [1.92, 1.98, 1.99, 1.99, 1.99]}, "bader_charges_e": {"Sc23": 2.27}, "gap_eV": {"r²SCAN+rVV10": 5.96, "HSE06-D3(BJ)": 7.66}, "band_edges_from_the_vacuum_eV": {"r²SCAN+rVV10": {"highest_filled": -10.08, "lowest_empty": -4.12}, "HSE06-D3(BJ)": {"highest_filled": -11.18, "lowest_empty": -3.52}}, "dipole_e_Å": 0.01, "positions_Å": "Sc23 8.91 1.27 15.91; F70 8.82 1.41 13.99; F92 10.78 0.63 16.08; F97 9.55 3.12 16.28; F98 7.06 1.87 16.30; F99 8.31 -0.61 16.11"}, {"state": "the surface with 1 HCOO on its Sc atom and 1 F fewer", "formula": "Sc₃₀CHO₂F₈₉", "other_starts_relaxed_by_dft_lie_higher_by_eV": [0.12], "bonded_neighbours_Å": {"Sc23": "F70 2.01, F97 2.01, F99 2.01, F98 2.02, F92 2.07, O122 2.09"}, "bonds_that_tie_it_to_the_surface_Å": {"Sc23": [2.01, 2.01, 2.01, 2.02, 2.07]}, "ligands'_bonds_to_metal_atoms_Å": ["HCOO: O120–Sc30 2.05, O122–Sc23 2.09"], "rise_from_its_starting_place_Å": 0.06, "bader_charges_e": {"Sc23": 2.28, "O120": -1.27, "O122": -1.26, "sum over the ligands": -0.69}, "gap_eV": {"r²SCAN+rVV10": 5.22, "HSE06-D3(BJ)": 6.77}, "band_edges_from_the_vacuum_eV": {"r²SCAN+rVV10": {"highest_filled": -8.8, "lowest_empty": -3.58}, "HSE06-D3(BJ)": {"highest_filled": -9.75, "lowest_empty": -2.98}}, "dipole_e_Å": 0.48, "positions_Å": "Sc23 8.98 1.23 15.97; Sc30 12.66 0.01 16.18; F70 8.73 1.42 13.99; F92 10.89 0.61 15.45; F97 9.60 3.14 16.07; F98 7.08 1.86 16.29; F99 8.31 -0.66 15.91; O120 11.85 0.33 18.03; C121 10.74 0.67 18.54; O122 9.69 0.95 17.91; H123 10.70 0.72 19.63"}, {"state": "HCOOH", "formula": "CH₂O₂", "bonded_neighbours_Å": {"H1": "O2 0.97"}, "bader_charges_e": {"H1": 0.59, "O4": -1.21}}, {"state": "HF", "formula": "HF", "bonded_neighbours_Å": {"H1": "F2 0.92"}, "bader_charges_e": {"H1": 0.72, "F2": -0.72}}, {"state": "the surface without its Sc atom and 3 F", "formula": "Sc₂₉F₈₇", "other_starts_relaxed_by_dft_lie_higher_by_eV": [0.4, 0.5, 0.62, 0.79], "bonded_neighbours_Å": {"Sc13": "F39 1.91, F69 2.00, F68 2.00, F70 2.00, F61 2.01", "Sc25": "F100 1.99, F109 2.03, F77 2.04, F90 2.04, F99 2.08, F101 2.21", "Sc23": "F97 2.00, F108 2.01, F95 2.02, F71 2.03, F92 2.11, F96 2.16", "Sc24": "F74 1.98, F98 2.00, F94 2.00, F108 2.13, F97 2.13, F99 2.14", "Sc28": "F86 2.00, F105 2.01, F106 2.03, F89 2.04, F109 2.11, F100 2.14", "F95": "Sc23 2.02, Sc22 2.11", "F90": "Sc25 2.04, Sc29 2.09"}, "gap_eV": {"r²SCAN+rVV10": 5.6, "HSE06-D3(BJ)": 7.32}, "dipole_e_Å": 0.18, "positions_Å": "Sc13 8.92 1.25 11.89; Sc23 7.74 -3.77 15.88; Sc24 6.18 -6.68 15.83; Sc25 3.96 2.60 15.89; Sc28 1.01 4.07 15.81; F90 2.55 1.25 15.30; F95 9.05 -5.18 15.27"}, {"state": "ScF₂(HCOO)", "formula": "ScCHO₂F₂", "bonded_neighbours_Å": {"Sc1": "F2 1.83, F3 1.84, O4 2.12, O6 2.12, C5 2.43"}, "bader_charges_e": {"Sc1": 2.13, "F2": -0.71, "F3": -0.71, "O4": -1.24, "O6": -1.24}, "homo_lumo_gap_eV": {"r²SCAN+rVV10": 6.19, "HSE06-D3(BJ)": 7.56}, "positions_Å": "Sc1 8.79 8.81 8.17; F2 9.38 9.88 9.54; F3 9.41 9.20 6.48; O4 8.53 6.76 8.62; C5 7.28 6.95 8.56; O6 6.80 8.10 8.31; H7 6.59 6.12 8.74"}, {"state": "ScF₃", "formula": "ScF₃", "bonded_neighbours_Å": {"Sc1": "F3 1.84, F4 1.84, F2 1.84"}, "bader_charges_e": {"Sc1": 2.16, "F4": -0.72}}, {"state": "the surface without its Sc atom and 3 F, with its other metal atoms free to change sites", "formula": "Sc₂₉F₈₇", "other_starts_relaxed_by_dft_lie_higher_by_eV": [0.77, 0.79, 0.99, 1.0, 1.0, 1.1, 1.26], "bonded_neighbours_Å": {"Sc29": "F69 1.92, F96 1.96, F97 2.02, F91 2.02, F95 2.12", "F95": "Sc22 2.11, Sc29 2.12", "F69": "Sc29 1.92, Sc13 2.10", "F97": "Sc29 2.02, Sc23 2.17", "F96": "Sc29 1.96, Sc25 2.12", "F91": "Sc29 2.02, Sc26 2.12", "Sc26": "F81 1.95, F103 2.03, F104 2.04, F98 2.08, F109 2.09, F91 2.12", "Sc21": "F63 1.96, F105 2.04, F93 2.07, F107 2.10, F108 2.10, F92 2.10"}, "gap_eV": {"r²SCAN+rVV10": 5.53, "HSE06-D3(BJ)": 7.13}, "dipole_e_Å": 1.14}]}, "notes_on_the_results": {"doubts": ["In the surface without its Sc atom and 3 F, 3 atoms that lay over 6 Å from the site have moved by over 0.9 Å, so its energy includes a wider rearrangement, and may depend on the cell.", "Against the bulk crystal the vacancy costs 1.28 eV in r²SCAN+rVV10 but 1.83 in HSE06-D3(BJ), so its form may be peculiar to the former."]}, "run_times": ["r²SCAN+rVV10 relaxation in our DFT code, with the learned potential PET-MAD choosing the steps, 17 runs (116 to 123 atoms): 44 to 144 s each on 16 vCPUs (AMD EPYC, AMD EPYC 9755, Intel Xeon).", "r²SCAN+rVV10 single point in our DFT code, with a search for lower electronic states, 17 runs (116 to 123 atoms): 87 to 249 s each on 16 vCPUs (AMD EPYC, AMD EPYC 9755, Intel Xeon).", "search for low forms with the learned potential PET-MAD and D3(BJ), 3 runs (116 to 123 atoms): 1,313 to 2,608 s each on 16 vCPUs (Intel Xeon).", "search for low forms with the learned potential PET-MAD and D3(BJ), 3 runs (116 to 120 atoms): 1,536 to 3,007 s each on 32 vCPUs (AMD EPYC).", "rev-vdW-DF2 single point in our DFT code, with a search for lower electronic states, 4 runs (116 to 123 atoms): 55 to 125 s each on 16 vCPUs (AMD EPYC, AMD EPYC 9755).", "RPBE single point in our DFT code, with a search for lower electronic states, 4 runs (116 to 123 atoms): 38 to 95 s each on 16 vCPUs (AMD EPYC, AMD EPYC 9755).", "HSE06-D3(BJ) single point in our DFT code, with a search for lower electronic states, 3 runs (116 to 120 atoms): 18 to 24 s each on one H100.", "ωB97M-V single point in our DFT code, with a search for lower electronic states (120 atoms): 54 s on one H200.", "HSE06-D3(BJ) single point in our DFT code, with a search for lower electronic states (123 atoms): 33 s on one H200.", "ωB97M-V single point in our DFT code, with a search for lower electronic states, 3 runs (116 to 123 atoms): 52 to 68 s each on one H100.", "search for a molecule's low forms with the learned potential OrbMol-v2, 4 runs (2 to 7 atoms): 11 to 18 s each on 8 vCPUs (AMD EPYC).", "r²SCAN+rVV10 relaxation of a molecule in our DFT code, with the learned potential OrbMol-v2 choosing the steps, 4 runs (2 to 7 atoms): 12 to 19 s each on 16 vCPUs (AMD EPYC).", "r²SCAN+rVV10 single point of a molecule in our DFT code, with a search for lower electronic states, 4 runs (2 to 7 atoms): 32 to 52 s each on 8 vCPUs (AMD EPYC).", "rev-vdW-DF2 single point of a molecule in our DFT code, with a search for lower electronic states, 4 runs (2 to 7 atoms): 18 to 29 s each on 8 vCPUs (AMD EPYC).", "RPBE single point of a molecule in our DFT code, with a search for lower electronic states, 4 runs (2 to 7 atoms): 9 to 15 s each on 8 vCPUs (AMD EPYC).", "HSE06-D3(BJ) single point of a molecule in our DFT code, with a search for lower electronic states, 3 runs (2 to 5 atoms): 19 to 28 s each on 8 vCPUs (AMD EPYC).", "ωB97M-V single point of a molecule in our DFT code, with a search for lower electronic states, 3 runs (2 to 5 atoms): 60 to 72 s each on 8 vCPUs (AMD EPYC).", "HSE06-D3(BJ) single point of a molecule in our DFT code, with a search for lower electronic states (7 atoms): 13 s on one H200.", "ωB97M-V single point of a molecule in our DFT code, with a search for lower electronic states (7 atoms): 19 s on one H200.", "r²SCAN+rVV10 single point of the bulk crystal in our DFT code, with a search for lower electronic states (4 atoms): 5 s on 16 vCPUs (AMD EPYC).", "rev-vdW-DF2 single point of the bulk crystal in our DFT code, with a search for lower electronic states (4 atoms): 4 s on 16 vCPUs (AMD EPYC).", "RPBE single point of the bulk crystal in our DFT code, with a search for lower electronic states (4 atoms): 5 s on 16 vCPUs (AMD EPYC).", "HSE06-D3(BJ) single point of the bulk crystal in our DFT code, with a search for lower electronic states (4 atoms): 13 s on one H200.", "ωB97M-V single point of the bulk crystal in our DFT code, with a search for lower electronic states (4 atoms): 16 s on one H200."]}